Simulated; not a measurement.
{"formula": "BaCaCuO3", "space_group": "C2/m", "property": "orbital make-up of the electronic states", "method": {"name": "r²SCAN+U (U = 3 eV on Cu), with Löwdin's projections of the states", "program": "our DFT code", "known_error": "In our tests on eleven compounds of Cr to Ni, VASP's U, which acts on other orbitals than our DFT code's, gave the d states 1 to 9 points more of the valence edge, in one made the lowest empty state another band's, and moved the d states' centre up by up to 0.4 eV and the anion's p down by up to 0.6 in the five where those were compared, while another choice of orbitals often changes a share by 10 to 60% of itself."}, "notes": ["Our DFT code projects the states on free atoms' orbitals, made orthogonal by Löwdin's method, and our own script averages over energy, so counts and shares are approximate.", "A shell's centre is the mean energy of the middle 80% of its filled states, over all its element's atoms, and its marks are the means around their 10% and 90% points. Its count includes its share of the bonds, so a formally empty shell has one too.", "What a shell has below the lowest energy that is counted, as in the 2s bands of N, O and F, is left out, so its count can be short.", "Energies are from the valence-band top, and states are counted down to −12 eV, or −17 for Ba 5p. A shell may have gaps between its marks, so its centre is a mean and needn't be a level. Weight in a distant band can pull a mark far out, and the centre too.", "The U lowers the filled states of the shell that it acts on and raises the empty ones, so these figures depend on its size.", "The shares of the highest filled and the lowest empty state are means over any states that are degenerate with them. Those within 0.3 eV can differ, since a flatter band nearby can outweigh that state.", "The rest of the states lies in shells that aren't named, such as most elements' outer s, or in no orbital, as between the atoms. Most metals' empty p shells aren't projected on, so their neighbours' counts and shares take in part of that weight.", "The empty d shells of Ba and Ca are projected on for the shares, and not for the counts.", "The d shells of Ba and Ca are wide enough to take in part of the neighbours' states, so their weight in the filled states can be too high.", "These states are calculated without spin–orbit coupling, which would split Ba 5p.", "The remaining notes are on the crystal's structure and ground state.", "In our tests on ten oxides and oxychlorides of divalent Cu, the gap in r²SCAN with a U missed measured ones by 0.4 eV on average, and was from 1.0 too narrow to 0.4 too wide.", "r²SCAN+U can choose the wrong magnetic order, or give one to a crystal that really has none."], "caution": "The crystal's structure or ground state is in some doubt; see the notes after the results.", "values": {"filled_shells": {"Ba 5p": {"electrons_per_atom": 5.8, "centre_eV": -11.41, "lower_mark_eV": -11.9, "upper_mark_eV": -10.1}, "Cu 3d": {"electrons_per_atom": 9.3, "centre_eV": -4.0, "lower_mark_eV": -5.2, "upper_mark_eV": -1.7}, "O 2p": {"electrons_per_atom": 5.3, "centre_eV": -2.17, "lower_mark_eV": -4.7, "upper_mark_eV": -0.9}}, "shares_within_0.3_eV_of_the_valence_band_top_percent": {"O 2p": 68, "Cu 3d": 23, "Ba 5d": 2, "Ca 3d": 1, "the rest": 6}, "shares_within_0.3_eV_of_the_conduction_band_bottom_percent": {"Cu 3d": 48, "O 2p": 38, "Ba 5d": 4, "Ca 3d": 2, "the rest": 7}, "shares_of_the_highest_filled_state_percent": {"O 2p": 70, "Cu 3d": 22, "Ba 5d": 2, "Ca 3d": 2, "the rest": 5}, "shares_of_the_lowest_empty_state_percent": {"Cu 3d": 54, "O 2p": 36, "Ba 5d": 3, "Ca 3d": 1, "the rest": 6}}, "structure": {"cell": {"a": 13.048, "b": 3.909, "c": 7.135, "beta": 105.4}, "sites": [["Ba", "4i", 0.145, 0, 0.0773], ["Ca", "4i", 0.1488, 0, 0.5687], ["Cu", "4i", 0.4981, 0, 0.7131], ["O", "4i", 0.001, 0, 0.286], ["O", "4i", 0.3412, 0, 0.6483], ["O", "4i", 0.3474, 0, 0.2018]], "relaxed_in": "r²SCAN+U (U = 3 eV on Cu)", "starting_structure": "a calculated one from the Alexandria database"}, "ground_state": {"method": "r²SCAN+U", "program": "our DFT code", "energy_above_hull_meV_per_atom": 41, "magnetic_order": "antiferromagnetic"}, "notes_on_the_results": {"notes": ["The highest energy at which Ba 5p holds most of the states is −10.98 eV, and the next band begins 4.65 eV above that.", "The remaining notes are on the crystal's structure and ground state.", "The electrons with a U may settle in several states, and this is the lowest that a search found in this cell."]}, "run_times": {"this_property": ["Our DFT code, r²SCAN+U single point with density of states, 2 runs (24 atoms, 4×4×4 k-mesh, 576-point k-mesh for the density of states, spin-polarised): 2.4 to 3.2 min each on 16 vCPUs (AMD EPYC).", "Of these, the runs added for the analysis of the shells (methods run: r²SCAN+U) used 51 vCPU-minutes.", "Of these, the runs added for the analysis of the band edges (methods run: r²SCAN+U) used 38 vCPU-minutes.", "A calculation may also rest on runs that weren't added for it."]}}